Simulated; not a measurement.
{"formula": "Ag3AsO4", "space_group": "R3c", "property": "large polarons", "method": {"name": "r²SCAN, by Fröhlich's model and Feynman's solution of it, from the band masses, the Born charges and the vibrations at Γ", "program": "dft", "known_error": "In our tests on six simple semiconductors and halides, the electrons' coupling lay within 20% of the value that follows from measurements in five (listed by Devreese, arXiv:cond-mat/0004497) and was half of it in CuCl (whose measured phonon we took from memory), and holes, edges of d or f bands and compounds of Pb, Bi or Po weren't tested."}, "notes": ["Spin–orbit coupling is left out. Where an edge is made of the levels of As, other than s levels, it can change that carrier's mass severalfold, and the other values change with the mass.", "Masses are in electron masses, at the polar phonons' energy from each band edge, and α is the Fröhlich coupling. The model leaves out short-range forces, which can trap a carrier whatever its α.", "Here k is in the reciprocal vectors of the cell that is given.", "The remaining notes are on the crystal's structure and ground state.", "r²SCAN puts Cu's and Ag's filled d levels too high, so such a compound's gap is typically 0.8 to 1.5 eV too narrow, and can close."], "caution": "Some of these results are doubtful; see the notes after them.", "values": {"electron_frohlich_coupling": null, "electron_polaron_binding_meV": null, "electron_polaron_mass_m_e": null, "hole_frohlich_coupling": null, "hole_polaron_binding_meV": null, "hole_polaron_mass_m_e": null, "mean_longitudinal_polar_phonon_meV": null}, "structure": {"cell": {"a": 8.695, "c": 10.609}, "sites": [["Ag", "18b", 0.0305, 0.2667, 0], ["As", "6a", 0, 0, 0.237], ["O", "6a", 0, 0, 0.396], ["O", "18b", 0.2123, 0.0951, 0.1814]], "relaxed_in": "r²SCAN", "starting_structure": "a calculated one from the Alexandria database"}, "ground_state": {"method": "r²SCAN", "program": "dft", "energy_above_hull_meV_per_atom": 7, "magnetic_order": "none"}, "notes_on_the_results": {"notes": ["A polar vibration is so soft that the coupling depends on small errors in the forces. The lowest polar one lies at 27 cm⁻¹, and its kinetic energy is 89% Ag. Adding (2.5 meV)² to the square of each vibration's energy changes the coupling by more than our limit of 8%.", "ε∞ is 4.90 and ε₀ is 16.8, and 1/ε∞ − 1/ε₀, as a mean over directions, is 0.143. The longitudinal polar modes that screen most lie between 5 and 97 meV. One mean stands for them only roughly. Of all this, only ε∞ counts as a value.", "Electrons, at Γ: the conductivity mass is 0.43, and α uses ⟨√m⟩² = 0.44. Summed over the polar modes, α is 2.97, and with a mean phonon of 19 meV the length √(ħ/2mω) is 21.5 Å. The polaron is bound by 58.3 meV, and its mass is 0.81. None of these numbers for the electrons counts as a value, since they rest on that soft vibration.", "Holes, at the zone-boundary point k = (0.5, 0.5, 0): the conductivity mass is 2.1, and α uses ⟨√m⟩² = 2.4. Summed over the polar modes, α is 6.89, and with a mean phonon of 19 meV the length √(ħ/2mω) is 9.2 Å. The polaron is bound by 150 meV, and its mass is 67. With the band's anisotropy, the coupling is taken to add to the polaron's mass as α = 8.01 would in a round band. By direction and band, the masses run from about 1.1 to 4.0 or more, so one mass stands for them only roughly. The polaron's binding and mass are unsure, since so strongly coupled a carrier may well trap itself and hop, which a large polaron's model doesn't describe. Another valley at Γ, 0.12 eV further from the gap, is left out. None of these numbers for the holes counts as a value, since they rest on that soft vibration.", "With so narrow a calculated gap, ε∞ and a light band's mass can be far off, and the polarons' values with them.", "The remaining notes are on the crystal's structure and ground state.", "The crystal lies 7 meV per atom above another structure of this formula, one built by analogy with a form of Ag₃VO₄, in space group C2/c."]}, "run_times": {"this_property": ["r²SCAN DFPT Γ-point phonons, permittivity and Born charges with their ground state (16 atoms, 196 k-points, 500-point k-mesh for the density and further k-points of its own for the field's response): 8.8 min on 16 vCPUs (Intel Xeon).", "r²SCAN DFPT Γ-point phonons with their ground state (16 atoms, 686 k-points): 4.4 min on 16 vCPUs (Intel Xeon).", "r²SCAN single point with band energies, 2 runs (16 atoms, 108 k-points): 9 s (bands at 56 k-points) and 29 s (bands at 105 k-points) on 16 vCPUs.", "r²SCAN single point with band energies, 2 runs (16 atoms, 108 k-points, bands at 3 k-points): 14 to 21 s each on 4 vCPUs (Intel Xeon).", "Together these used 3.7 vCPU-hours."]}}